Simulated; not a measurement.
{"molecule": "NbCl5(SMe2)", "what": "How pentachloro(dimethyl sulfide)niobium ionises, takes up an electron and breaks into ions, in the gas", "formula": "C2H6Cl5NbS", "ligands": {"SMe2": "dimethyl sulfide"}, "about": "Each species is calculated as one molecule in vacuum, in its lowest form found. Molecules are chosen to fill series, and some have never been made.", "series": ["The ions of MCl5(SMe2), in the gas", "The ions of NbCl5L (L neutral), in the gas", "Ions by the loss of Cl from MCl5(SMe2), in the gas", "Ions by the loss of Cl from NbCl5L (L neutral), in the gas", "Ions by the loss of SMe2 from MCl5(SMe2), in the gas", "Ions by the loss of L from NbCl5L (L neutral), in the gas"], "method": {"program": "PySCF 2.15.1, with density fitting. Our own code converges most of its orbitals, by direct minimisation, moves the atoms, and does some of its sums in a faster order.", "structures": "Relaxed in ωB97X-D3(BJ) and def2-TZVP (def2-SVP on C and H past 12 atoms), with core potentials beyond Kr, and with diffuse s and p functions for an anion. Differences of its forces gave the harmonic vibrations. Hirshfeld's charges and spins rest on spherical, spin-restricted Hartree–Fock atoms in their ground configurations, with fractional fillings.", "search": "A neutral's shapes, conformers and spins were searched with the learned potential OrbMol-v2, and then with DFT. Each ion was relaxed in its likely spins, first in def2-SVP, from the neutral's structure, from forms that the potential proposed and, with up to 8 atoms, from stretched and bent ones. It's the lowest form that any start reached, even if its bonds changed. Other isomers weren't searched for, and may lie lower.", "energies": "Differences of single points on those structures, with all electrons and scalar relativity (X2C), in x2c-TZVPPall with diffuse s, p and d functions (on H, x2c-TZVPall with a diffuse s). Each electronic state is the lowest found in ωB97X-D3(BJ), and the other methods start from it. Open shells are unrestricted, and so is a singlet where that was found to lower it. The main method is ωB97M-V, whose VV10 term is added after convergence, and B2GP-PLYP is a double hybrid. Each species has the spin that is lowest in ωB97M-V, unless all three other functionals put another lower. PBE0, and r²SCAN more so, tend to spread a hole or an extra electron too widely, which makes such ions too stable. An anion counts only if it holds its electron, in ωB97M-V and at its own structure, since the energy of one that doesn't depends on the basis.", "shared_terms": "Every method's value includes the same spin–orbit shift, from two-component X2C with Boettger's screening, in a split-valence basis, with 30% exact and 70% non-collinear Slater exchange, whose spin part is scaled where a transition metal's spin would otherwise change. In tests that scaling itself lowered a state by up to 0.14 eV (2% of an ionisation energy), and which states had it isn't recorded. The shift can also miss much of a degenerate level's lowering, which matters most in small radicals of heavy metals. Adiabatic values and thresholds are for 0 K, with the same unscaled zero-point energies. Vertical ones have none. An affinity is positive where the anion lies below the neutral.", "neutrals_whose_search_was_refined_in_PBE0-D3(BJ)_in_dft": ["NbCl5(SMe2)", "NbCl5", "Me2S"]}, "checks_against_measurements": ["On 24 measured vertical ionisation energies of transition metals' compounds (d⁰ and d¹⁰ halides and oxides, metallocenes and two carbonyls), ωB97M-V is off by a mean of 0.22 eV (2.3%), which passes the limit of 5% that was set beforehand, as do its trends. It had no case like this one, so this counts as unchecked.", "On 23 measured adiabatic ionisation energies of transition metals' compounds (small oxides, carbonyls, Cp compounds and three monofluorides), ωB97M-V is off by a mean of 0.22 eV (2.9%), which passes the limit of 5% that was set beforehand, as do its trends. It had no case like this one, so this counts as unchecked.", "On 36 measured adiabatic electron affinities of transition metals' compounds (mostly oxides and carbonyls, with only two halides), ωB97M-V is off by a mean of 0.20 eV (9.8%), which passes the limit of 12% that was set beforehand, as do its trends. It had no case like this one, so this counts as unchecked.", "On 14 measured vertical detachment energies (two thirds of them of metal halides' closed-shell anions), ωB97M-V is off by a mean of 0.13 eV (2.7%), but that is too few to judge. It gave no value for 1 more. Its mean signed error is -2.0%, and its largest is 0.22 eV. Its differences between related molecules are 17% off, and 5 of the 5 that are clearly not zero have the right sign. The other methods' mean errors are PBE0-D3(BJ) 11.1% on 14, r²SCAN-D4 15.0% on 14, B2GP-PLYP-D3(BJ) 5.4% on 14, CCSD(T) 1.2% on 14.", "On 16 measured thresholds of dissociative ionisation (of halomethanes, three hydrides and three carbonyls), ωB97M-V is off by a mean of 0.25 eV (2.1%), which passes the limit of 3% that was set beforehand, as do its trends. It had no case like this one, so this counts as unchecked.", "Vertical affinities and the other thresholds have no check of their own."], "check_of_the_search": "120 of these molecules, of up to 25 atoms, were drawn at random and calculated again from other starts, with twice the search. Of 63 main-group ones, 59 kept their ionisation energies and adiabatic affinity within 0.05 eV (about 0.5% of an ionisation energy), and in 1 a value changed by over 0.2 eV or only one search found the ion. Of 57 with a transition metal, 54 kept their ionisation energies and adiabatic affinity within 0.05 eV (about 0.5% of an ionisation energy), and in none a value changed by over 0.2 eV or only one search found the ion.", "check_in_a_second_code": "Psi4 1.11 repeated ωB97M-V's single points for 56 small molecules drawn at random, from its own first guess and with no search for the electronic state. Of 99 adiabatic ionisation energies and affinities, 88 agree within 0.02 eV (about 0.2% of an ionisation energy, or 1% of an affinity), and 9 differ by over 0.1 eV. In 8 of those Psi4's total energies are the higher, as they would be if it stopped in a higher state. The median difference is 0.3 meV. ", "doubts": ["Some of these results are doubtful; see the notes after them."], "ionisation": {"vertical_ionisation_energy": {"eV": {"ωB97M-V": 9.92, "PBE0-D3(BJ)": 9.67, "r²SCAN-D4": 9.44, "B2GP-PLYP-D3(BJ)": 9.85}, "agreement": "They agree on its sign, and span 0.48 eV (5% of ωB97M-V's).", "of_which_eV": {"spin–orbit": -0.01}}, "adiabatic_ionisation_energy": {"the_ion_is": "rearranged", "eV": {"ωB97M-V": 8.83, "PBE0-D3(BJ)": 8.66, "r²SCAN-D4": 8.54, "B2GP-PLYP-D3(BJ)": 8.88}, "agreement": "They agree on its sign, and span 0.34 eV (4% of ωB97M-V's).", "of_which_eV": {"zero-point": -0.05, "spin–orbit": 0.0}}, "the_ion's_relaxation_from_the_neutral's_structure_in_ωB97M-V_eV": -1.05, "the_orbital_that_is_emptied_in_ωB97M-V": {"percent_on": {"S 3p": 67, "Cl 3p": 19, "H 1s": 8}, "rms_radius_Å": 2.1, "without_that_electron_it_is_a": "doublet"}, "notes": ["NbCl5(SMe2)⁺ has 1 stretched or broken Nb–S bond (4.03 Å). Without the long bond, its pieces are NbCl5 (Hirshfeld charge +0.32) and C2H6S (Hirshfeld charge +0.68). They share the spin, and are closest at Cl and S (2.70 Å). DFT tends to favour such a sharing of the charge falsely.", "A spectrum is unlikely to show the adiabatic value, since that form is so unlike the neutral, and a barrier may lie between them.", "In the search's def2-SVP, the lowest form with the neutral's bonds is a doublet 0.2 eV higher, which may not be a minimum."]}, "attachment": {"vertical_electron_affinity": {"eV": {"ωB97M-V": 2.75, "PBE0-D3(BJ)": 2.5, "r²SCAN-D4": 2.25, "B2GP-PLYP-D3(BJ)": 2.39}, "agreement": "They agree on its sign, and span 0.50 eV (18% of ωB97M-V's).", "of_which_eV": {"spin–orbit": 0.02}}, "adiabatic_electron_affinity": {"eV": {"ωB97M-V": 3.18, "PBE0-D3(BJ)": 2.89, "r²SCAN-D4": 2.71, "B2GP-PLYP-D3(BJ)": 2.8}, "agreement": "They agree on its sign, and span 0.47 eV (15% of ωB97M-V's).", "of_which_eV": {"zero-point": 0.03, "spin–orbit": 0.01}}, "anion's_vertical_detachment_energy": {"eV": {"ωB97M-V": 3.42, "PBE0-D3(BJ)": 3.12, "r²SCAN-D4": 2.84, "B2GP-PLYP-D3(BJ)": 3.0}, "agreement": "They agree on its sign, and span 0.58 eV (17% of ωB97M-V's).", "of_which_eV": {"spin–orbit": 0.01}}, "the_ion's_relaxation_from_the_neutral's_structure_in_ωB97M-V_eV": -0.41, "the_extra_electron's_orbital_in_the_relaxed_anion_in_ωB97M-V": {"percent_on": {"Nb 4d": 68, "Cl 3p": 26, "beyond the free atoms' filled and partly filled shells": 5}, "rms_radius_Å": 1.7, "without_that_electron_it_is_a": "singlet"}}, "breaking": {"a_threshold_is": "The least energy that an electron has to bring, for two parts at rest in their lowest forms. An ion can appear later than that, since no barrier or rate of breaking is calculated, and attachment happens only at the molecule's resonances, which aren't calculated either. A negative threshold means that the step gives out energy. To break a bond into neutrals or an ion pair, an electron usually has to excite the molecule first, which can take several eV more than the energy given. Only the breaks that are listed were calculated, and another, such as one within a ligand or the loss of H2 or HX, may need less.", "breaks": [{"parts": [{"species": "NbCl4(SMe2)", "name": "tetrachloro(dimethyl sulfide)niobium", "spins": {"NbCl4(SMe2)": "doublet", "NbCl4(SMe2)⁺": "singlet", "NbCl4(SMe2)⁻": "triplet"}, "in_ωB97M-V_eV": {"adiabatic ionisation energy": 7.42, "adiabatic electron affinity": 2.49}}, {"species": "Cl", "name": "chlorine atom", "spins": {"Cl": "doublet", "Cl⁺": "triplet", "Cl⁻": "singlet"}, "in_ωB97M-V_eV": {"adiabatic ionisation energy": 12.99, "adiabatic electron affinity": 3.59}}], "thresholds": [{"bond dissociation energy at 0 K": "NbCl5(SMe2) → NbCl4(SMe2) + Cl", "eV": {"ωB97M-V": 2.71, "PBE0-D3(BJ)": 2.85, "r²SCAN-D4": 3.09, "B2GP-PLYP-D3(BJ)": 3.01}, "agreement": "They agree on its sign, and span 0.38 eV (14% of ωB97M-V's).", "of_which_eV": {"zero-point": -0.06, "spin–orbit": -0.04}}, {"dissociative ionisation": "e⁻ + NbCl5(SMe2) → NbCl4(SMe2)⁺ + Cl + 2 e⁻", "eV": {"ωB97M-V": 10.13, "PBE0-D3(BJ)": 10.06, "r²SCAN-D4": 10.11, "B2GP-PLYP-D3(BJ)": 10.09}, "agreement": "They agree on its sign, and span 0.07 eV (1% of ωB97M-V's).", "of_which_eV": {"zero-point": -0.03, "spin–orbit": -0.04}, "dissociation_energy_of_NbCl5(SMe2)⁺_into_these_in_ωB97M-V_eV": 1.3}, {"dissociative ionisation": "e⁻ + NbCl5(SMe2) → NbCl4(SMe2) + Cl⁺ + 2 e⁻", "eV": {"ωB97M-V": 15.69, "PBE0-D3(BJ)": 15.83, "r²SCAN-D4": 16.11, "B2GP-PLYP-D3(BJ)": 15.9}, "agreement": "They agree on its sign, and span 0.42 eV (3% of ωB97M-V's).", "of_which_eV": {"zero-point": -0.06, "spin–orbit": -0.02}, "dissociation_energy_of_NbCl5(SMe2)⁺_into_these_in_ωB97M-V_eV": 6.86}, {"dissociative attachment": "e⁻ + NbCl5(SMe2) → NbCl4(SMe2)⁻ + Cl", "eV": {"ωB97M-V": 0.22, "PBE0-D3(BJ)": 0.55, "r²SCAN-D4": 0.88, "B2GP-PLYP-D3(BJ)": 0.75}, "agreement": "They agree on its sign, and span 0.66 eV (300% of ωB97M-V's).", "of_which_eV": {"zero-point": -0.08, "spin–orbit": -0.04}, "dissociation_energy_of_NbCl5(SMe2)⁻_into_these_in_ωB97M-V_eV": 3.4}, {"dissociative attachment": "e⁻ + NbCl5(SMe2) → NbCl4(SMe2) + Cl⁻", "eV": {"ωB97M-V": -0.88, "PBE0-D3(BJ)": -0.67, "r²SCAN-D4": -0.48, "B2GP-PLYP-D3(BJ)": -0.5}, "agreement": "They agree on its sign, and span 0.40 eV (45% of ωB97M-V's).", "of_which_eV": {"zero-point": -0.06, "spin–orbit": 0.0}, "dissociation_energy_of_NbCl5(SMe2)⁻_into_these_in_ωB97M-V_eV": 2.3}, {"ion pair": "e⁻ + NbCl5(SMe2) → NbCl4(SMe2)⁺ + Cl⁻ + e⁻", "eV": {"ωB97M-V": 6.54, "PBE0-D3(BJ)": 6.54, "r²SCAN-D4": 6.54, "B2GP-PLYP-D3(BJ)": 6.58}, "agreement": "They agree on its sign, and span 0.04 eV (1% of ωB97M-V's).", "of_which_eV": {"zero-point": -0.03, "spin–orbit": 0.0}}]}, {"parts": [{"species": "NbCl5", "name": "niobium pentachloride", "spins": {"NbCl5": "singlet", "NbCl5⁺": "doublet", "NbCl5⁻": "doublet"}, "in_ωB97M-V_eV": {"adiabatic ionisation energy": 10.2, "adiabatic electron affinity": 3.42}}, {"species": "Me2S", "name": "dimethyl sulfide", "spins": {"Me2S": "singlet", "Me2S⁺": "doublet"}, "in_ωB97M-V_eV": {"adiabatic ionisation energy": 8.57}, "notes": ["No form of Me2S⁻ was found that holds its electron and lies less than 1 eV above Me2S, in ωB97X-D3(BJ) and without zero-point energy."]}], "thresholds": [{"bond dissociation energy at 0 K": "NbCl5(SMe2) → NbCl5 + Me2S", "eV": {"ωB97M-V": 0.86, "PBE0-D3(BJ)": 0.89, "r²SCAN-D4": 0.83, "B2GP-PLYP-D3(BJ)": 0.99}, "agreement": "They agree on its sign, and span 0.16 eV (19% of ωB97M-V's).", "of_which_eV": {"zero-point": -0.07, "spin–orbit": 0.0}}, {"dissociative ionisation": "e⁻ + NbCl5(SMe2) → NbCl5⁺ + Me2S + 2 e⁻", "eV": {"ωB97M-V": 11.06, "PBE0-D3(BJ)": 10.93, "r²SCAN-D4": 10.84, "B2GP-PLYP-D3(BJ)": 11.14}, "agreement": "They agree on its sign, and span 0.30 eV (3% of ωB97M-V's).", "of_which_eV": {"zero-point": -0.07, "spin–orbit": 0.0}, "dissociation_energy_of_NbCl5(SMe2)⁺_into_these_in_ωB97M-V_eV": 2.22}, {"dissociative ionisation": "e⁻ + NbCl5(SMe2) → NbCl5 + Me2S⁺ + 2 e⁻", "eV": {"ωB97M-V": 9.43, "PBE0-D3(BJ)": 9.33, "r²SCAN-D4": 9.21, "B2GP-PLYP-D3(BJ)": 9.51}, "agreement": "They agree on its sign, and span 0.30 eV (3% of ωB97M-V's).", "of_which_eV": {"zero-point": -0.11, "spin–orbit": 0.0}, "dissociation_energy_of_NbCl5(SMe2)⁺_into_these_in_ωB97M-V_eV": 0.59}, {"dissociative attachment": "e⁻ + NbCl5(SMe2) → NbCl5⁻ + Me2S", "eV": {"ωB97M-V": -2.56, "PBE0-D3(BJ)": -2.26, "r²SCAN-D4": -2.13, "B2GP-PLYP-D3(BJ)": -2.08}, "agreement": "They agree on its sign, and span 0.48 eV (19% of ωB97M-V's).", "of_which_eV": {"zero-point": -0.1, "spin–orbit": -0.01}, "dissociation_energy_of_NbCl5(SMe2)⁻_into_these_in_ωB97M-V_eV": 0.62}, {"ion pair": "e⁻ + NbCl5(SMe2) → NbCl5⁻ + Me2S⁺ + e⁻", "eV": {"ωB97M-V": 6.01, "PBE0-D3(BJ)": 6.18, "r²SCAN-D4": 6.25, "B2GP-PLYP-D3(BJ)": 6.44}, "agreement": "They agree on its sign, and span 0.43 eV (7% of ωB97M-V's).", "of_which_eV": {"zero-point": -0.14, "spin–orbit": -0.02}}]}], "notes": ["In ωB97M-V the lowest dissociative ionisation here is e⁻ + NbCl5(SMe2) → NbCl5 + Me2S⁺ + 2 e⁻, at 9.43 eV. It's the lowest in the other methods too.", "In ωB97M-V the lowest dissociative attachment here is e⁻ + NbCl5(SMe2) → NbCl5⁻ + Me2S, at -2.56 eV. It's the lowest in the other methods too."]}, "structures": [{"species": "NbCl5(SMe2)", "spin": "singlet", "in_ωB97X-D3(BJ)": {"parts": [{"part": "Nb", "count": 1, "Hirshfeld_charge_e": 0.67}, {"part": "Cl", "count": 2, "distances_Å": {"Nb–Cl": 2.315}, "Hirshfeld_charge_e": -0.19}, {"part": "Cl", "count": 1, "distances_Å": {"Nb–Cl": 2.329}, "Hirshfeld_charge_e": -0.2}, {"part": "Cl", "count": 1, "distances_Å": {"Nb–Cl": 2.252}, "Hirshfeld_charge_e": -0.13}, {"part": "Cl", "count": 1, "distances_Å": {"Nb–Cl": 2.303}, "Hirshfeld_charge_e": -0.19}, {"part": "SMe2", "count": 1, "distances_Å": {"Nb–S": 2.705}, "Hirshfeld_charge_e": 0.23}], "angles_degrees": {"Cl–Nb–Cl": [89, 96, 98, 99, 164], "Cl–Nb–S": [82, 178]}, "zero_point_energy_eV": 2.336, "atoms_Å": "Nb 0.000 0.000 0.000; Cl 2.077 -0.829 -0.599; Cl -0.908 -2.120 -0.325; Cl -2.137 0.890 -0.028; Cl 0.235 -0.168 2.234; Cl 0.827 2.128 -0.300; C -2.015 -0.269 -3.065; S -0.309 0.131 -2.684; C 0.492 -1.304 -3.401; H -2.324 -1.179 -2.533; H -2.636 0.576 -2.749; H -2.102 -0.404 -4.152; H 0.189 -2.217 -2.870; H 1.575 -1.163 -3.312; H 0.214 -1.359 -4.462"}}, {"species": "NbCl5(SMe2)⁺", "spin": "doublet", "⟨S²⟩_in_ωB97M-V": 0.75, "starts_relaxed": {"by the learned potential": 19, "by DFT": 3}, "in_ωB97X-D3(BJ)": {"parts": [{"part": "Nb", "count": 1, "Hirshfeld_charge_e": 0.76, "Hirshfeld_spin": 0.01}, {"part": "Cl", "count": 3, "distances_Å": {"Nb–Cl": 2.237}, "Hirshfeld_charge_e": -0.08, "Hirshfeld_spin": 0.0}, {"part": "Cl", "count": 1, "distances_Å": {"Nb–Cl": 2.222}, "Hirshfeld_charge_e": -0.05, "Hirshfeld_spin": 0.02}, {"part": "Cl", "count": 1, "distances_Å": {"Nb–Cl": 2.475}, "Hirshfeld_charge_e": -0.16, "Hirshfeld_spin": 0.22}, {"part": "SMe2", "count": 1, "distances_Å": {"Nb–S": 4.026}, "Hirshfeld_charge_e": 0.68, "Hirshfeld_spin": 0.76}], "angles_degrees": {"Cl–Nb–Cl": [85, 86, 94, 95, 117, 120, 121, 179], "Cl–Nb–S": [41, 66, 69, 126, 139]}, "zero_point_energy_eV": 2.291, "atoms_Å": "Nb 0.000 0.000 0.000; Cl 1.571 -1.415 -0.732; Cl -0.706 -1.363 1.625; Cl -1.977 -0.011 -1.063; Cl 0.547 1.656 1.378; Cl 0.756 1.522 -1.800; C -0.771 1.333 -4.706; S 0.264 0.061 -4.017; C 1.859 0.443 -4.706; H -0.867 1.151 -5.788; H -1.754 1.254 -4.224; H -0.328 2.321 -4.521; H 1.825 0.240 -5.788; H 2.593 -0.217 -4.225; H 2.108 1.497 -4.521"}}, {"species": "NbCl5(SMe2)⁻", "spin": "doublet", "⟨S²⟩_in_ωB97M-V": 0.75, "starts_relaxed": {"by the learned potential": 19, "by DFT": 3}, "in_ωB97X-D3(BJ)": {"parts": [{"part": "Nb", "count": 1, "Hirshfeld_charge_e": 0.52, "Hirshfeld_spin": 0.79}, {"part": "Cl", "count": 2, "distances_Å": {"Nb–Cl": 2.42}, "Hirshfeld_charge_e": -0.35, "Hirshfeld_spin": 0.06}, {"part": "Cl", "count": 1, "distances_Å": {"Nb–Cl": 2.383}, "Hirshfeld_charge_e": -0.28, "Hirshfeld_spin": 0.0}, {"part": "Cl", "count": 1, "distances_Å": {"Nb–Cl": 2.344}, "Hirshfeld_charge_e": -0.32, "Hirshfeld_spin": 0.06}, {"part": "Cl", "count": 1, "distances_Å": {"Nb–Cl": 2.351}, "Hirshfeld_charge_e": -0.29, "Hirshfeld_spin": 0.0}, {"part": "SMe2", "count": 1, "distances_Å": {"Nb–S": 2.667}, "Hirshfeld_charge_e": 0.07, "Hirshfeld_spin": 0.03}], "angles_degrees": {"Cl–Nb–Cl": [89, 90, 93, 97, 100, 163, 174], "Cl–Nb–S": [81, 82, 87, 178]}, "zero_point_energy_eV": 2.303, "atoms_Å": "Nb 0.000 0.000 0.000; Cl 2.213 -0.957 -0.199; Cl -0.912 -1.955 -1.011; Cl -2.191 1.025 -0.029; Cl -0.228 -0.711 2.222; Cl 0.968 2.116 0.335; C -1.384 0.549 -3.309; S 0.227 0.748 -2.549; C 1.131 -0.545 -3.400; H -1.755 -0.470 -3.133; H -2.058 1.260 -2.816; H -1.312 0.767 -4.384; H 0.658 -1.518 -3.208; H 2.144 -0.556 -2.980; H 1.162 -0.323 -4.477"}}], "notes_on_the_results": {"doubts": ["ωB97M-V lies 0.33 eV outside the other functionals' range for e⁻ + NbCl5(SMe2) → NbCl4(SMe2)⁻ + Cl, so the main value is unsure. In smaller compounds of transition metals where it did so, CCSD(T) usually lay towards the others."]}, "run_times": ["ωB97X-D3(BJ) relaxations of a neutral species, with its vibrations, and its single points in four functionals and with spin–orbit coupling, and its ions at that structure, its Hartree–Fock orbitals and its dipole in small fields, in PySCF (15 atoms): 1,526 s on 16 vCPUs (AMD EPYC).", "search over the ions' shapes, conformers and spins, with the learned potential OrbMol-v2, 4 runs (6 to 15 atoms): 20 to 71 s each on 4 vCPUs (AMD EPYC).", "ωB97X-D3(BJ) relaxations of a cation, with its vibrations, and its single points in four functionals and with spin–orbit coupling, in PySCF (15 atoms): 2,558 s on 16 vCPUs (AMD EPYC).", "ωB97X-D3(BJ) relaxations of an anion, with its vibrations, and its single points in four functionals and with spin–orbit coupling, in PySCF (15 atoms): 2,203 s on 16 vCPUs (Intel Xeon).", "search over shapes, conformers and spins, with the learned potential OrbMol-v2 (14 atoms): 46 s on 4 vCPUs (AMD EPYC).", "ωB97X-D3(BJ) relaxations of a neutral species, with its vibrations, and its single points in four functionals and with spin–orbit coupling, and its ions at that structure, its Hartree–Fock orbitals and its dipole in small fields, in PySCF, 2 runs (6 to 14 atoms): 851 to 2,584 s each on 8 vCPUs (AMD EPYC, Intel Xeon).", "ωB97X-D3(BJ) relaxations of a cation, with its vibrations, and its single points in four functionals and with spin–orbit coupling, in PySCF, 2 runs (6 to 14 atoms): 815 to 1,484 s each on 8 vCPUs (AMD EPYC).", "ωB97X-D3(BJ) relaxations of an anion, with its vibrations, and its single points in four functionals and with spin–orbit coupling, in PySCF, 2 runs (6 to 14 atoms): 1,328 to 3,158 s each on 8 vCPUs (AMD EPYC).", "ωB97X-D3(BJ) relaxations of a neutral species, with its vibrations, and its single points in four functionals and with spin–orbit coupling, and its ions at that structure, its Hartree–Fock orbitals and its dipole in small fields, in PySCF, 2 runs (1 to 9 atoms): 20 to 157 s each on 4 vCPUs (AMD EPYC).", "ωB97X-D3(BJ) relaxations of a cation, with its vibrations, and its single points in four functionals and with spin–orbit coupling, in PySCF, 2 runs (1 to 9 atoms): 14 to 149 s each on 4 vCPUs (AMD EPYC).", "ωB97X-D3(BJ) relaxations of an anion, with its vibrations, and its single points in four functionals and with spin–orbit coupling, in PySCF (1 atoms): 13 s on 4 vCPUs (AMD EPYC).", "ωB97X-D3(BJ) relaxations of an anion, in PySCF (9 atoms): 109 s on 4 vCPUs (AMD EPYC)."]}